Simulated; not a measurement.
{"formula": "Co5Al2SiB2", "space_group": "P4/mbm", "property": "relaxed structure and formation energy", "method": {"name": "r²SCAN", "program": "dft", "known_error": "On magnetic metals in our tests, it missed measured formation enthalpies by 0.08 eV per atom and volumes by 2% on average. Its competing phases and elements may have used any of our builds. Put on one zero, their energies agreed within 0.13 meV per atom in nine of ten, but about one magnetic run in fifty ended in another state."}, "notes": ["A learned potential took the relaxation's first steps, and DFT finished it. No distortion of lower symmetry was looked for, except any that an order of spins or orbitals brings, so the crystal may be unstable against one.", "The hull is built from a list of measured and predicted phases of these elements, in the same method. Most of those were relaxed by a learned potential and then loosely by DFT, which in a few left the potential's cell as it was.", "In our tests the cohesive energies of 22 transition metals missed by 0.4 eV per atom on average, and a compound carries its elements' errors in proportion.", "The states at the Fermi level are averaged over about 0.1 eV.", "A label such as Co1 counts that element's sites, in the structure's order.", "Our list of phases has no other structure of this formula, so none was compared.", "r²SCAN puts the magnetic metals Cr, Fe and Co too low in energy beside many of their compounds, so one that has been made can seem unstable, most of all where that element is among its competing phases. In our tests, the formation energies of CoSb, Co₂P, Zr₂Co, HfCo₂, FeGe, FeSi and Cr₃Si lay about 0.1 to 0.2 eV per atom above measured ones, but those of Pt's alloys with Cr or Fe (CrPt₃, FePt, FePt₃ and Fe₃Pt) lay about as far below."], "caution": "Some of these results are doubtful; see the notes after them.", "structure": {"cell": {"a": 8.432, "c": 2.746}, "sites": [["Co", "2c", 0, 0.5, 0.5], ["Co", "8j", 0.0727, 0.2111, 0.5], ["Al", "4g", 0.1742, 0.6742, 0], ["Si", "2a", 0, 0, 0], ["B", "4g", 0.3754, 0.8754, 0]], "relaxed_in": "r²SCAN", "before_relaxation": {"source": "a calculated one from the Alexandria database", "space_group": "P4/mbm", "cell": {"a": 8.417, "c": 2.823}, "sites": [["Co", "2c", 0, 0.5, 0.5], ["Co", "8j", 0.0726, 0.2118, 0.5], ["Al", "4g", 0.1741, 0.6741, 0], ["Si", "2a", 0, 0, 0], ["B", "4g", 0.376, 0.876, 0]]}}, "values": {"formation_energy_eV_per_atom": -0.418, "energy_above_hull_meV_per_atom": 13, "cohesive_energy_eV_per_atom": 5.2, "band_gap_eV": 0.0, "states_at_fermi_level_per_eV_per_atom": 0.31, "unenhanced_sommerfeld_coefficient_mJ_per_K2_per_mol_of_atoms": 0.72, "density_g_per_cm3": 6.78, "volume_Å3_per_atom": 9.76, "magnetic_order": "ferromagnetic", "kind_of_order_is_decided_in_this_method": false, "net_moment_μB_per_formula_unit": 1.47, "dimensions_of_bonding": 3, "is_polar": false, "nearest_neighbours_Å": {"Co–B": 2.0, "Co–Si": 2.33, "Al–B": 2.4}, "neighbours": {"Co1": "4 B at 2.02 Å, 4 Al at 2.49 Å and 6 Co (4 at 2.51 and 2 at 2.75 Å)", "Co2": "2 B at 2.00 Å (87° apart), 2 Si at 2.33 Å, 6 Co at 2.51 to 2.75 Å and 4 Al (2 at 2.56 and 2 at 2.67 Å)", "Al": "3 B (1 at 2.40 and 2 at 2.55 Å), 10 Co (2 at 2.49, 4 at 2.56 and 4 at 2.67 Å) and 2 Al at 2.75 Å", "Si": "8 Co at 2.33 Å [cube]", "B": "6 Co (4 at 2.00 and 2 at 2.02 Å) and 3 Al (1 at 2.40 and 2 at 2.55 Å)"}, "shortest_distances_of_other_pairs_Å": {"Si–Si": 2.75, "Al–Si": 3.12}, "lowest_mixture_of_other_formulas": [{"formula": "CoB", "space_group": "Pnma", "share_of_atoms": 0.4, "formation_energy_eV_per_atom": -0.287, "structure_is_from": "the Materials Project"}, {"formula": "Co6Al5Si", "space_group": "Cmmm", "share_of_atoms": 0.3, "formation_energy_eV_per_atom": -0.538, "structure_is_from": "Alexandria"}, {"formula": "Co2AlSi", "space_group": "Fm-3m", "share_of_atoms": 0.3, "formation_energy_eV_per_atom": -0.517, "structure_is_by_analogy": true}], "energy_above_that_mixture_meV_per_atom": 13}, "notes_on_the_results": {"notes": ["The formation energy is relative to ferromagnetic fcc Co (lower in r²SCAN than its usual form), fcc Al, diamond Si and α-rhombohedral B.", "The magnetic order is undecided, since the lowest states are too close to rank with confidence. DFT often gives a metal weak moments that the real one lacks, so this one's may not be real."]}, "run_times": {"relaxation_and_ground_state": ["The learned potential PET-OMat, first guess at the structure, which DFT may not use (20 atoms): 9 s on 4 vCPUs (AMD EPYC).", "r²SCAN single point, 2 runs (20 atoms): 13 s (224 k-points, light settings) and 19 s (72 k-points, spin-polarised) on 4 vCPUs (AMD EPYC).", "r²SCAN single point, 84 runs (spin-polarised): from 5 s to 2.0 min (both of those: 20 atoms, 224 k-points, light settings) on 16 vCPUs (AMD EPYC), summing to 41 min.", "r²SCAN relaxation (20 atoms, 224 k-points, spin-polarised, 6 steps): 2.2 min on 16 vCPUs (AMD EPYC).", "r²SCAN single point (20 atoms, 224 k-points, spin-polarised, light settings): 6.2 min on 16 vCPUs (AMD EPYC).", "r²SCAN relaxation, 8 runs (20 atoms, spin-polarised): from 25 s to 65 s (both of those: 224 k-points, 5 steps) on 16 vCPUs (AMD EPYC), summing to 5.9 min.", "r²SCAN single point with band energies (20 atoms, 450 k-points, bands at 141 k-points, spin-polarised): 26 s on 16 vCPUs (AMD EPYC).", "Together these used 15 vCPU-hours."]}}